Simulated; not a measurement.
{"formula": "Y5PuS6", "space_group": "C2/m", "property": "magnetic ground state among collinear orders", "method": {"name": "r²SCAN", "program": "dft", "known_error": "On compounds of Ce, Yb and the actinides in our tests, it told rightly whether a magnet has a net moment or is an antiferromagnet in 29 of 41, and gave moments to 30 of 43 that have no magnetic order."}, "notes": ["The moments are spins alone, and a site's is that within a sphere whose radius is about 0.4 of its atom's shortest bond.", "A label such as Y1 counts that element's sites, in the structure's order.", "The values with spin–orbit coupling rest on a further run, with no atom moved and the spins started along c. All the others leave it out. A small change in an actinide's spin doesn't show that the coupling matters little.", "A partly filled 5f shell has several states in r²SCAN, and a calculation can end in one that is up to 0.1 eV per atom above the lowest, with another gap and another ranking of the magnetic orders. In our tests, r²SCAN's volumes for metals with moments on plutonium ran from 6% too small to 10% too large.", "The moments on plutonium are the spins alone, without the orbital moment, which opposes the spin and is usually as large or larger. The real moments on plutonium, and their order, may be quite different, and in many such metals they vanish. With five 5f electrons plutonium's real moment is about 1 μB at most, and with six it is zero, so a larger spin here doesn't mean a larger real moment.", "The fillings of the 5f orbitals in these states weren't compared, so some of the difference between them may not be a coupling of the spins.", "DFT can miss strong correlation in the 5f bands of plutonium, so the real states at the Fermi level may be quite different.", "r²SCAN can give a metal moments that are too large, or that the real one lacks, and can choose the wrong order."], "caution": "Some of these results are doubtful; see the notes after them.", "structure": {"cell": {"a": 6.793, "b": 11.782, "c": 6.786, "beta": 109.5}, "sites": [["Y", "2a", 0, 0, 0], ["Y", "4g", 0, 0.3355, 0], ["Y", "4h", 0, 0.1662, 0.5], ["Pu", "2d", 0, 0.5, 0.5], ["S", "4i", 0.2464, 0, 0.7514], ["S", "8j", 0.247, 0.1689, 0.247]], "relaxed_in": "r²SCAN", "starting_structure": "a calculated one from the Alexandria database"}, "values": {"magnetic_order": "antiferromagnetic", "kind_of_order_is_decided_in_this_method": true, "net_moment_μB_per_formula_unit": 0.0, "site_moments_μB": {"Y1": [0.03, -0.03], "Pu": [5.04, -5.04]}, "with_spin_orbit": {"sizes_of_spin_moments_μB": {"Pu": 4.82}}, "without_it_on_the_same_k_points": {"sizes_of_spin_moments_μB": {"Pu": 5.04}}, "list_of_orders": [{"order": "the ground state's order (spins opposed in 3/4 of the Pu–Pu pairs at 6.79 Å)", "energy_meV_per_magnetic_atom": -30}, {"order": "spins opposed in half of the Pu–Pu pairs at 6.79 Å", "energy_meV_per_magnetic_atom": -7.7}, {"order": "parallel spins", "energy_meV_per_magnetic_atom": 0}, {"order": "spins opposed in 1/4 of the Pu–Pu pairs at 6.79 Å", "energy_meV_per_magnetic_atom": 5.5}]}, "ground_state": {"method": "r²SCAN", "program": "dft", "energy_above_hull_meV_per_atom": 0}, "notes_on_the_results": {"notes": ["By their coarse meshes of k-points, the list's energies can be several meV off.", "Spins are opposed in 3/4 of the Pu–Pu pairs at 6.79 Å and in none at 7.84 Å. The spins form alternating (1 1 −1) layers, 5.0 Å apart. With its spins parallel, the net moment is 5.90 μB per formula unit, which counts the spin outside the spheres too.", "This is the lowest state found from six collinear starts. The list's distances and energies, per Pu, are from rougher runs with fewer k-points, on the structure relaxed from parallel spins. With the two compared states relaxed and with the full k-points, this state lies 27 meV per Pu below parallel spins. The list leaves out further states, from −21 up."]}}